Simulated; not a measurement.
{"formula": "Ba2YCu3O7", "space_group": "Pmmm", "property": "the elastic constants, and the bulk, shear and Young's moduli", "method": {"name": "small strains, starting from the crystal as relaxed in PBE", "program": "our DFT code", "run_in": "PBE", "as_run": ["Our DFT code strained the relaxed crystal, in PBE."], "by_quantity": ["bulk modulus: PBE, Hill's mean"], "in_general": "The cell is strained slightly along each independent direction, its atoms are relaxed, and the elastic constants are read from the stresses, in the ground state's own method and magnetic order. The moduli are Hill's means for a dense polycrystal at 0 K. They say how a perfect crystal gives at first, and nothing of when it yields or breaks. Our DFT code, VASP or ABINIT gives the forces and stresses, and our own scripts fit the constants to them. Outside our DFT code they also relax the atoms, and they correct VASP's stress for its cutoff."}, "notes": ["Our DFT code strained the relaxed crystal, in PBE."], "structure": {"cell": {"a": 3.827, "b": 3.92, "c": 11.793}, "sites": [["Ba", "2q", 0, 0, 0.3197], ["Y", "1a", 0, 0, 0], ["Cu", "1h", 0.5, 0.5, 0.5], ["Cu", "2t", 0.5, 0.5, 0.1471], ["O", "1d", 0.5, 0, 0.5], ["O", "2r", 0, 0.5, 0.12], ["O", "2s", 0.5, 0, 0.1219], ["O", "2t", 0.5, 0.5, 0.3406]], "relaxed_in": "PBE", "starting_structure": "a measured one from the Crystallography Open Database"}, "values": {"bulk_modulus_in_GPa": 110, "shear_modulus_in_GPa": 54, "Young's_modulus_in_GPa": 139}, "notes_on_the_results": {"notes": ["Elastic constants in GPa (atoms relaxed under strains of about 2%, x along a and y in the plane of a and b): C₁₁ = 210, C₁₂ = 116, C₁₃ = 60.3, C₂₂ = 226, C₂₃ = 59.8, C₃₃ = 133, C₄₄ = 48.4, C₅₅ = 39.4, C₆₆ = 81.5.", "A polycrystal, by Hill's mean: bulk modulus 110 GPa, shear modulus 53.9 GPa, Young's modulus 139 GPa, Poisson's ratio 0.29."]}, "run_times": {"this_calculation": ["Our DFT code, PBE relaxation in a fixed cell for the elastic constants, 6 runs (13 atoms, 1,836 k-points): from 3.9 min (5 steps) to 9.2 min (7 steps) on 16 vCPUs (Intel Xeon), summing to 39 min."]}}